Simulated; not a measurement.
{"formula": "YbCoB5O10", "space_group": "P2_1/c", "property": "effective masses", "method": {"name": "r²SCAN+U without spin–orbit coupling or phonons, as the bare bands' conductivity masses, averaged over each edge's carriers at 300 K", "program": "The DFT code and BoltzTraP2 26.3.1"}, "notes": ["A carrier's mass is the harmonic mean over directions.", "The distance to the next band is the least at one k-point, among the states within 0.1 eV of the edge.", "Spin–orbit coupling on its heavy atoms can change the masses markedly.", "The moments are held in their order, which a real crystal may have lost at 300 K. Another order, even of nearly the same energy, can halve or double a heavy mass.", "Values are capped at 50 mₑ. A heavier mass is only rough, and the interpolation's noise can make it far too light.", "These masses can depend strongly on the U, and with the same U two codes differed by a quarter in one of our tests. Real carriers in such a crystal may hop as small polarons, which are left out.", "Coordinates of k are in the reciprocal axes of the conventional cell.", "The remaining notes are on the crystal's structure and ground state.", "r²SCAN binds trivalent Yb too weakly, by about 0.6 eV for each Yb atom beyond its usual error, and divalent YbCl₂ by 0.4, in our tests against measurement. It also puts Yb's filled 4f levels too high, which narrows the gap of a compound of divalent Yb or closes it.", "Beside the open 4f shell of trivalent Ce, Eu or Yb, the gap in r²SCAN+U usually opens at the 4f levels, and was 4 to 8 times too narrow in our tests on five oxides.", "r²SCAN+U can choose the wrong magnetic order, or give one to a crystal that really has none."], "caution": "Some of these results are doubtful; see the notes after them.", "values": {"electron_mass_mₑ": "over 50", "electron_masses_by_direction_mₑ": {"along b": "over 50", "along a": "over 50", "normal to the ab plane": "over 50"}, "electron_density_of_states_mass_mₑ": 25, "effective_density_of_conduction_states_at_300_K_per_cm3": 3e+21, "conduction_bottom_at": "zone-boundary point k = (0, 0.5, 0.5)", "distance_to_the_next_conduction_band_of_its_spin_eV": 0.0, "hole_mass_mₑ": 39, "hole_masses_by_direction_mₑ": {"along b": 28, "at 9° from c": 33, "at 9° from the normal to the bc plane": "over 50"}, "hole_density_of_states_mass_mₑ": 15, "effective_density_of_valence_states_at_300_K_per_cm3": 1.4e+21, "valence_top_at": "zone-boundary point k = (0.5, 0.5, 0)", "distance_to_the_next_valence_band_of_its_spin_eV": 0.0}, "structure": {"cell": {"a": 8.485, "b": 7.597, "c": 12.191, "beta": 130.05}, "sites": [["Yb", "4e", 0.058, 0.1864, 0.2462], ["Co", "4e", 0.4681, 0.5977, 0.8683], ["B", "4e", 0.0815, 0.6763, 0.5996], ["B", "4e", 0.1503, 0.604, 0.9866], ["B", "4e", 0.2816, 0.0319, 0.0577], ["B", "4e", 0.3334, 0.5709, 0.2492], ["B", "4e", 0.4736, 0.1877, 0.9097], ["O", "4e", 0.024, 0.7336, 0.973], ["O", "4e", 0.1011, 0.113, 0.9235], ["O", "4e", 0.1143, 0.559, 0.8655], ["O", "4e", 0.1828, 0.6998, 0.2212], ["O", "4e", 0.2323, 0.5321, 0.6485], ["O", "4e", 0.3034, 0.5317, 0.117], ["O", "4e", 0.3093, 0.095, 0.7965], ["O", "4e", 0.3319, 0.6229, 0.5089], ["O", "4e", 0.4178, 0.1527, 0.4283], ["O", "4e", 0.4614, 0.1471, 0.144]], "relaxed_in": "r²SCAN+U (U = 2.3 eV on Co)", "starting_structure": "a measured one from the Crystallography Open Database"}, "ground_state": {"method": "r²SCAN+U", "program": "dft", "energy_above_hull_meV_per_atom": 2, "magnetic_order": "antiferromagnetic", "kind_of_order_is_decided_in_this_method": false}, "notes_on_the_results": {"notes": ["The conduction band comes within 0.02 eV of its bottom at the zone-boundary point k = (0.5, 0.5, 0) too.", "Electrons, whose edge lies at the zone-boundary point k = (0, 0.5, 0.5): 120 mₑ along b, 220 along a and 2100 normal to the ab plane, with a harmonic mean of 220. Their band comes within 0.02 eV of that edge at the zone-boundary point k = (0.5, 0.5, 0), where the gap counts as direct. Their density-of-states mass, with all bands and valleys, is 24.5 mₑ. At the edge's own wavevector, the next band of its spin lies 0.04 eV higher. Among the states within 0.1 eV of the edge, that vertical distance falls to zero.", "Holes, whose edge lies at the zone-boundary point k = (0.5, 0.5, 0): 27.5 mₑ along b, 33.0 at 9° from c and 90 at 9° from the normal to the bc plane, with a harmonic mean of 38.6. Their density-of-states mass, with all bands and valleys, is 14.6 mₑ. At the edge's own wavevector, the next band of its spin lies 0.09 eV lower. Among the states within 0.1 eV of the edge, that vertical distance falls to zero.", "The gap of these bands, 0.46 eV, is well under HSE06's, 3.46, but HSE06 can overstate the gaps of such compounds, so either may be the nearer.", "The real crystal may be a metal, without these band edges.", "The remaining notes are on the crystal's structure and ground state.", "The magnetic order is undecided, since the lowest states are too close to rank with confidence.", "The gap depends on the order: in r²SCAN+U and on the same k-points, another state, with a net moment of 2.0 μB per formula unit, has a gap that is 0.07 eV narrower.", "The ground state's band edges weren't searched for again with spin–orbit coupling, so its gap with that may be too wide."], "on_the_method": {"known_error": "We have no test on magnets or on bands as narrow as its electrons' and holes', whose masses depend strongly on the functional and the U, and whose real carriers often hop as small polarons."}}, "run_times": {"this_property": ["r²SCAN+U single point with band energies, 7 runs (68 atoms, 72 k-points, spin-polarised): from 14 min (bands at 46 k-points) to 21 min (bands at 135 k-points) on 16 vCPUs (AMD EPYC), summing to 2.0 h.", "BoltzTraP2, band interpolation and Boltzmann transport (68 atoms, 16 bands, 279 irreducible k-points): 4 s on 4 vCPUs (AMD EPYC).", "Together these used 32 vCPU-hours."]}}